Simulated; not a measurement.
{"formula": "YZnGe", "space_group": "P6_3/mmc", "property": "optical response and colour of a metal", "method": {"name": "r²SCAN", "program": "dft", "known_error": "In our tests on 21 metals, its reflectance near 633 nm missed the measured one by 4 percentage points in the median, but by 19 to 28 in copper, TiN and AuAl₂, and in an earlier test by 38 in VN."}, "notes": ["The spectrum is that of independent particles, without local fields or spin–orbit coupling. The free electrons' damping isn't calculated, but taken as 0.1 eV. The transitions between bands are smeared by 0.1 eV, and their lifetimes, which would smooth peaks and dips, are left out.", "A reflectance is a flat surface's at normal incidence, and the colour is that of its mirror reflection in daylight. They and ε are means over polarisations. The film is free-standing and has that mean ε, and the sunlight is AM1.5G. The sphere is far smaller than the wavelength, and a value for a range is a mean over photon energy.", "The lowest plasmon is taken as the first energy at which ε₁ rises through zero with an ε₂ under 2, or under 5 if that zero is sharp. The strongest peak of energy loss can lie far higher. Over 8 eV ε₁ often grazes zero, so the plasmon can be many eV wide, and another zero could have counted. Its energy hasn't been tested against measurement."], "caution": "The crystal's structure or ground state is in some doubt; see the notes after the results.", "values": {"unscreened_plasma_energy_of_free_electrons_eV": 2.69, "least_unscreened_plasma_energy_over_polarisations_eV": 2.12, "polarisation_of_plasmon_and_onset": "across c", "lowest_plasmon_eV": 14.75, "interband_onset_eV": null, "reflectance_percent": {"450 nm": 47, "550 nm": 50, "633 nm": 54, "650 nm": 54}, "permittivity_at_633_nm": {"ε1": 8.0, "ε2": 25}, "interband_ε2": {"0.5 eV": 0.46, "0.75 eV": 4.1, "1 eV": 25, "1.25 eV": 28, "1.5 eV": 23, "2 eV": 24, "3 eV": 15, "5 eV": 9.8}, "colour_CIELAB": {"L*": 77, "a*": 0, "b*": 3, "C*": 3}, "sunlight_absorbed_by_an_opaque_piece_percent": 49, "daylight_through_a_10_nm_film_percent": 21, "width_of_hyperbolic_range_eV": 0.06, "absorption_of_a_small_sphere_in_water_um2_per_um3": {"400 to 700 nm": 13, "700 to 1350 nm": 3.4}, "mean_interband_ε2_from_800_to_2500_nm": 17}, "structure": {"cell": {"a": 4.189, "c": 15.889}, "sites": [["Y", "2a", 0, 0, 0], ["Y", "2b", 0, 0, 0.25], ["Zn", "4f", "1/3", "2/3", 0.1464], ["Ge", "4f", "1/3", "2/3", 0.6146]], "relaxed_in": "r²SCAN", "starting_structure": "a calculated one from the Materials Project"}, "ground_state": {"method": "r²SCAN", "program": "dft", "energy_above_hull_meV_per_atom": 0, "magnetic_order": "none"}, "notes_on_the_results": {"notes": ["The free electrons' plasma energy is 2.69 eV (2.9 across c and 2.1 along c). The plasmon is given for light polarised across c, where the crystal conducts best. That polarisation's ε₁ first rises through zero at 0.54 eV, but with an ε₂ of 5.7 that is too damped to count as a plasmon. The lowest zero that is sharp, or has little loss, is the plasmon at 14.75 eV.", "Up to 8 eV, the mean ε₂ of the transitions between bands has a local peak of 30 at 1.2 eV. For light polarised across c, the ε₂ of the transitions between bands is already over 1 at 0.3 eV, the lowest energy that is looked at, so no onset is given. But it falls under 1 higher up. Counting only energies below 5 eV, it stays there longest from 0.36 eV, and that stretch ends at 0.65 eV. A clear window, in which it stays under 1 just above the plasmon, is looked for only where the plasmon lies under 5 eV.", "At 633 nm, by axis, ε is 12 + 29i across c and −0.48 + 16i along c. Depending on the polarisation, it reflects 55% across c and 51% along c, a contrast of 4 points.", "The absorption of a small sphere of it in water has no strong, clear peak between 0.5 and 5 eV, but rises to 57 μm² per μm³ by 5 eV. The sphere's plasmon needs ε₁ near −3.5 and a small ε₂.", "From 0.42 eV to 0.48 eV the crystal is hyperbolic: ε₁ is negative for one polarisation and positive for another, and in both larger in size than ε₂. The loss matters least at 0.44 eV, where ε is −16 + 10i across c and 10 + 5.3i along c. Its lower end is set by the positive ε₁, and just beyond it ε is 6.3 + 6.5i along c. Its upper end is set by the negative ε₁, and just beyond it ε is −7.4 + 7.6i across c.", "The remaining notes are on the crystal's structure and ground state.", "Learned potentials relaxed some other structures of this formula and put them higher, and DFT didn't calculate them, so one may still be lower."]}, "run_times": {"this_property": ["r²SCAN single point with independent-particle optics (12 atoms, 363 k-points, 90 empty bands): 35 min on 4 vCPUs (AMD EPYC)."]}}